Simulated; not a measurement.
{"fragment": "Si", "formula": "Si", "covered_by": "Si*, 21 in the cell, or 13.7 a nm²", "face": "NbSi₂(10-12)", "about": "Part of a network of reactions for the thermal atomic layer deposition of NbSi2 on itself. The slab was cut from the crystal at rev-vdW-DF2's lattice (a = 4.810, c = 6.607 Å), and is 7.6 Å thick, with its lowest 52% of atoms held and Si outermost. In rev-vdW-DF2 it had the lowest surface energy, by only 1 to 3%, of 24 endings of 6 low-index faces that aren't polar, each in its smallest cell, at chemical potentials midway between those of the film's equilibria with its two neighbouring solids. In rev-vdW-DF2's tests of this slab with Cl, CO and an adatom, a finer k-mesh than the energies' moved an energy of adsorption by up to 0.006 eV (0.5%), a wider cell (where the site was the same) by 0.01 eV (1.0%), and more held layers by 0.03 eV (2.5%), where the percentages are of those energies' mean size.", "method": "Plane-wave PAW DFT in our DFT code. rev-vdW-DF2 made the structures and vibrations, from starts that learned potentials proposed, and r²SCAN+rVV10, optB88-vdW and RPBE are single points on those structures. optB88-vdW is close kin to rev-vdW-DF2, so their agreement shows little. RPBE has no dispersion, so it binds large fragments too weakly, to the slab and to each other. A star marks what is adsorbed. Energies are electronic, with no zero-point energy unless they say so. PET-MAD ran with D3 dispersion. The slab is Nb27Si60, with its lowest 45 atoms held, in a cell of 1.53 nm² by 25 Å, with a dipole correction. Its k-mesh is 2×2 shifted for structures and 3×3 shifted for energies, which are extrapolated from a Gaussian smearing of 0.2 eV. Each energy had a search for lower electronic states. rev-vdW-DF2's also tested for a magnet, and the other methods have spin only where it found one. In a bond or a structure the slab's atoms are marked (s) and the layer's (l), and z is from the slab's highest atom under the layer alone. Atoms count as bonded within 1.22 times the sum of their covalent radii plus 0.1 Å, and hollows of different stacking aren't told apart. Wavenumbers are with the slab held still, so by the reduced mass the stretch of a bond to one of its atoms is too low, by up to about half where that atom is much the lighter. The layer is held still too, so the stretch of a heavy atom's bond to one of its light atoms can be several times too low. The layer serves as the surface. Its atoms stay near their places in the lowest arrangement found in which all touch the slab, and none of the slab's moves by over about 1.8 Å. Each energy is taken against that layer alone. Whatever the equation names is added to the whole layer. Whether such a layer would form, or last at a process's temperature, isn't tested here.", "the_layer_alone_in_rev-vdW-DF2": {"copies_by_their_bonds": {"Si to 1 Nb and 1 Si": 9, "Si to 1 Si": 4, "Si to 2 Nb and 2 Si": 2, "Si to 1 Nb and 3 Si": 2, "Si to 1 Nb and 2 Si": 2, "Si to 2 Nb and 1 Si": 1, "Si to 2 Si": 1}, "contacts_of_bonding_length_between_copies": {"Si–Si": 29}}, "known_errors": ["Against 9 binding energies of H, O and small molecules on Ru, Rh and Ir, derived from measurements, the mean absolute error was 0.33 eV (29% of the mean size) in rev-vdW-DF2, 0.49 (43%) in r²SCAN+rVV10, 0.33 (29%) in optB88-vdW and 0.29 (25%) in RPBE. In rev-vdW-DF2, all of them were too strong. RPBE's error is mostly that of NH₃ and two alkanes, which it binds too weakly or not at all. In rev-vdW-DF2, 7 differences between them of over 0.2 eV (0.61 on average) were 25% off, and 100% had the right sign. So rev-vdW-DF2 missed our pass mark (0.2 eV and 25%, with differences under 50% off and 85% right in sign). Trends between faces are barely tested. No measured case had a halogen, a precursor or a large ligand, or was on Mo or a compound.", "No measured case had B, Si, P, a bare cluster or a C–C scission, and the error in an energy of formation grows with each atom.", "That check is of clean faces. Among spectators only two values were checked, water's binding among O on Ru and CO's barrier to burning among O on Rh (with 0.44 of a layer, against the measured 0.5), and the mean absolute error was 0.18 eV (20% of the mean size) in rev-vdW-DF2, 0.33 (37%) in r²SCAN+rVV10, 0.18 (21%) in optB88-vdW and 0.27 (30%) in RPBE. These are too few for a pass.", "A lower arrangement may exist. A fragment that is no step's reactant has seldom had such a start.", "Of 161 random states and tops on covered faces, a search twice as long from another seed found one lower by over 0.1 eV for 29 (18%), by 1.12 eV at most, and only a higher one for 25. It found one for 1 of the 2 that had none.", "In 14 random cases with no spin in the narrower cells, VASP's r²SCAN+rVV10 gave the saddles' heights over their two ends within 0.008 eV of this program's on average (1.0% of their mean size), and 0.04 eV at worst."], "search": "The learned potential PET-MAD relaxed 32 starts. Another learned potential relaxed the lowest again, with more starts. DFT relaxed 5 of the proposed structures.", "reaction": "SiH4(g) → Si* + 2 H2(g)", "its_energy_eV": {"covered": {"rev-vdW-DF2": -0.15, "r²SCAN+rVV10": -0.14, "optB88-vdW": -0.13, "RPBE": 0.14, "range": "0.29 eV, 207% of their mean size (0.02 eV without RPBE)", "signs": "differ, but only by RPBE's"}, "clean": {"rev-vdW-DF2": -0.33, "r²SCAN+rVV10": -0.24, "optB88-vdW": -0.25, "RPBE": -0.14}}, "rise_from_the_clean_face_eV": {"rev-vdW-DF2": 0.18, "r²SCAN+rVV10": 0.1, "optB88-vdW": 0.12, "RPBE": 0.28, "range": "0.18 eV, 106% of their mean size (0.08 eV without RPBE)", "signs": "agree"}, "in_rev-vdW-DF2": {"bonded": "Si to 3 Si", "bonded_on_the_clean_face": "Si to 1 Nb and 3 Si", "bonds_to_the_slab_Å": {"Si1–Si(l)": [2.4, 2.42, 2.49]}, "bader_charge_e": 0.22, "work_function_eV": {"the_layer_alone": 4.68, "with_it": 4.71}, "wavenumbers_cm-1": "217 254 263", "structure_Å": "Si1 0.00 0.00 2.87; Si(l) 1.95 0.63 1.63; Si(l) -1.51 0.95 1.13; Si(l) 0.25 -2.13 1.76"}, "doubts": ["Some of these results are doubtful; see the notes after them."], "notes_on_the_results": {"doubts": ["Si* moves distant atoms of the slab or the layer by up to 0.57 Å, so its energy may include a change of the face itself."]}, "run_times": ["a search for a fragment's layers with the learned potential PET-MAD (120 atoms): 4,608 s on 16 vCPUs (AMD EPYC).", "anneals by molecular dynamics, and relaxations with a learned potential, and not DFT (108 atoms): 109 s on one shared H100.", "relaxations with a learned potential, and not DFT, 2 runs (108 to 109 atoms): 1 to 8 s each on one shared H100.", "rev-vdW-DF2 relaxation of a slab in our DFT code, 10 runs (108 to 109 atoms): 69 to 251 s each on 16 vCPUs (AMD EPYC, Intel Xeon).", "rev-vdW-DF2 single point on a slab in our DFT code, with a search for lower electronic states, 3 runs (108 to 109 atoms): 40 to 236 s each on 16 vCPUs (AMD EPYC, Intel Xeon).", "a search for a fragment's poses with the learned potential PET-MAD (109 atoms): 155 s on 16 vCPUs (Intel Xeon).", "r²SCAN+rVV10 single point on a slab in our DFT code, with a search for lower electronic states, 2 runs (108 to 109 atoms): 116 to 195 s each on 16 vCPUs (AMD EPYC).", "optB88-vdW single point on a slab in our DFT code, with a search for lower electronic states, 2 runs (108 to 109 atoms): 65 to 132 s each on 16 vCPUs (AMD EPYC, Intel Xeon).", "RPBE single point on a slab in our DFT code, with a search for lower electronic states, 2 runs (108 to 109 atoms): 37 to 54 s each on 16 vCPUs (AMD EPYC, Intel Xeon).", "rev-vdW-DF2 force constants of an adsorbate by finite differences in our DFT code (109 atoms): 233 s on 16 vCPUs (Intel Xeon)."]}